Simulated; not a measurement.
{"formula": "Ti3Ni2Rh", "space_group": "P4/mmm", "property": "optical response and colour of a metal", "method": {"name": "r²SCAN", "program": "dft", "known_error": "In our tests on 21 metals, its reflectance near 633 nm missed the measured one by 4 percentage points in the median, but by 19 to 28 in copper, TiN and AuAl₂, and in an earlier test by 38 in VN."}, "notes": ["The spectrum is that of independent particles, without local fields or spin–orbit coupling. The free electrons' damping isn't calculated, but taken as 0.1 eV. The transitions between bands are smeared by 0.1 eV, and their lifetimes, which would smooth peaks and dips, are left out.", "A reflectance is a flat surface's at normal incidence, and the colour is that of its mirror reflection in daylight. They and ε are means over polarisations. The film is free-standing and has that mean ε, and the sunlight is AM1.5G. The sphere is far smaller than the wavelength, and a value for a range is a mean over photon energy. The dip is the lowest clear local minimum from 390 to 750 nm, and its place is only rough.", "These are the figures of the magnetic order that is given, and can change much with that order. The plasma energy and colour can be far off if the moments are false.", "The lowest plasmon is taken as the first energy at which ε₁ rises through zero with an ε₂ under 2, or under 5 if that zero is sharp. The strongest peak of energy loss can lie far higher. Over 8 eV ε₁ often grazes zero, so the plasmon can be many eV wide, and another zero could have counted. Its energy hasn't been tested against measurement.", "The remaining notes are on the crystal's structure and ground state.", "r²SCAN can give a metal moments that are too large, or that the real one lacks, and can choose the wrong order."], "caution": "The crystal's structure or ground state is in some doubt; see the notes after the results.", "values": {"unscreened_plasma_energy_of_free_electrons_eV": 3.99, "least_unscreened_plasma_energy_over_polarisations_eV": 1.82, "polarisation_of_plasmon_and_onset": "across c", "lowest_plasmon_eV": 13.72, "interband_onset_eV": null, "reflectance_percent": {"450 nm": 50, "550 nm": 39, "633 nm": 38, "650 nm": 40}, "permittivity_at_633_nm": {"ε1": 2.9, "ε2": 10}, "dip_in_reflectance": {"wavelength_nm": 600, "reflectance_percent": 36}, "interband_ε2": {"0.5 eV": 79, "0.75 eV": 72, "1 eV": 45, "1.25 eV": 27, "1.5 eV": 18, "2 eV": 9.8, "3 eV": 23, "5 eV": 12}, "colour_CIELAB": {"L*": 69, "a*": 2, "b*": -11, "C*": 11}, "sunlight_absorbed_by_an_opaque_piece_percent": 43, "daylight_through_a_10_nm_film_percent": 35, "width_of_hyperbolic_range_eV": 0.0, "absorption_of_a_small_sphere_in_water_um2_per_um3": {"400 to 700 nm": 11, "700 to 1350 nm": 6.6}, "mean_interband_ε2_from_800_to_2500_nm": 46}, "structure": {"cell": {"a": 2.994, "c": 9.31}, "sites": [["Ti", "1a", 0, 0, 0], ["Ti", "2g", 0, 0, 0.3244], ["Ni", "2h", 0.5, 0.5, 0.1813], ["Rh", "1d", 0.5, 0.5, 0.5]], "relaxed_in": "r²SCAN", "starting_structure": "a calculated one from the Alexandria database"}, "ground_state": {"method": "r²SCAN", "program": "dft", "energy_above_hull_meV_per_atom": 66, "magnetic_order": "ferromagnetic", "kind_of_order_is_decided_in_this_method": false}, "notes_on_the_results": {"notes": ["The free electrons' plasma energy is 3.99 eV (4.7 across c and 1.8 along c). The plasmon is given for light polarised across c, where the crystal conducts best. That polarisation's ε₁ first rises through zero at 1.81 eV, but with an ε₂ of 11 that is too damped to count as a plasmon. The lowest zero that is sharp, or has little loss, is the plasmon at 13.72 eV.", "Up to 8 eV, the mean ε₂ of the transitions between bands has a local peak of 23 at 3.0 eV. For light polarised across c, the ε₂ of the transitions between bands is already over 1 at 0.3 eV, the lowest energy that is looked at, so no onset is given. A clear window, in which it stays under 1 just above the plasmon, is looked for only where the plasmon lies under 5 eV.", "Between 0.5 and 5 eV, a small sphere of it in water absorbs with its most prominent peak at 1.82 eV, where its cross-section for each volume is 17 μm² per μm³ and ε is −3.0 + 11i for the polarisation that absorbs most. By 5 eV that cross-section has risen further, to 36. The sphere's plasmon needs ε₁ near −3.5 and a small ε₂.", "From 0.3 eV, the lowest energy that is looked at, to 0.76 eV, ε₁ is negative for one polarisation and positive for another, and that is the widest of several such stretches. But to count as hyperbolic it has to be larger in size than ε₂ in both, and no such range is 0.05 eV wide. Within that stretch it comes nearest at 0.30 eV, where ε is −191 + 160i across c and 89 + 95i along c.", "The remaining notes are on the crystal's structure and ground state.", "The magnetic order is undecided, since the lowest states are too close to rank with confidence."]}, "run_times": {"this_property": ["r²SCAN single point with independent-particle optics (6 atoms, 1,152 k-points, 105 bands, k·p interpolation between the k-points, spin-polarised): 3.2 min on 4 vCPUs (Intel Xeon)."]}}